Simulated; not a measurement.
{"formula": "IrPd", "space_group": "Pmmn", "property": "plasma frequency and Fermi velocity", "method": {"name": "r²SCAN", "program": "The DFT code and BoltzTraP2 26.3.1", "known_error": "In our tests on 28 metals, its plasma frequencies missed the measured ones by 13% in the median and were mostly too high, most of all in the magnets Fe and FeSn, at 1.7 and 2.6 times the measured."}, "notes": ["BoltzTraP2 interpolated the bands from 3717 irreducible k-points. The sums over the Fermi surface are at 300 K, without spin–orbit coupling. The plasma frequency is Drude's, unscreened. All electrons are taken to have one mean free path λ, which isn't calculated. Correlations that make electrons heavier are left out."], "values": {"plasma_frequency_eV": 5.84, "rms_fermi_velocity_1e5_m_per_s": 4.09, "resistivity_times_mean_free_path_1e-16_ohm_m2": 6.6, "lowest_plasma_frequency_eV": 5.02, "highest_plasma_frequency_eV": 6.38, "resistivity_times_mean_free_path_along_best_axis_1e-16_ohm_m2": 5.88, "resistivity_times_mean_free_path_along_worst_axis_1e-16_ohm_m2": 8.2}, "structure": {"origin_choice": 2, "cell": {"a": 2.743, "b": 3.842, "c": 5.503}, "sites": [["Ir", "2a", 0.25, 0.25, 0.1103], ["Pd", "2a", 0.25, 0.25, 0.6249]], "relaxed_in": "r²SCAN", "starting_structure": "a calculated one from the Alexandria database"}, "ground_state": {"method": "r²SCAN", "program": "dft", "energy_above_hull_meV_per_atom": 81, "magnetic_order": "none"}, "notes_on_the_results": {"notes": ["The plasma frequency is 6.38 eV along c, 6.02 along a and 5.02 along b, with a root mean square of 5.84. On their own k-mesh, these sums have 1.13 states per eV and atom at the Fermi level.", "The resistivity times λ is 5.88 × 10⁻¹⁶ Ω m² along c, 6.14 along a and 8.20 along b, with a harmonic mean of 6.60."]}, "run_times": {"this_property": ["r²SCAN single point with band energies, 5 runs (4 atoms, 700 k-points): from 10 s (bands at 212 k-points) to 20 s (bands at 320 k-points) on 4 vCPUs (Intel Xeon), summing to 82 s.", "r²SCAN single point with band energies, 4 runs (4 atoms, 700 k-points): from 7 s to 16 s (both of those: bands at 1,239 k-points) on 16 vCPUs, summing to 41 s.", "BoltzTraP2, band interpolation and Boltzmann transport, 3 runs (4 atoms, 8 bands): from 11 s (212 irreducible k-points) to 23 s (1,395 irreducible k-points) on 4 vCPUs (AMD EPYC), summing to 48 s.", "BoltzTraP2, band interpolation and Boltzmann transport (4 atoms, 8 bands, 3,717 irreducible k-points): 56 s on 32 vCPUs (AMD EPYC).", "Together these used 49 vCPU-minutes."]}}